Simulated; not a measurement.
{"material": "amorphous Ge₂₀Si₁₆Sb₇Se₅₇", "nominal_atomic_percent": {"Ge": 20.0, "Sb": 7.0, "Se": 57.0, "Si": 16.0}, "how_its_cells_were_made": "A learned potential (a NEP) cooled 6 melts of about 100 atoms (starting temperature 1200 K) at 0.7 K/ps, under 0.3 GPa, and another, PET-MAD, annealed them. VASP, in r²SCAN+rVV10 without spin, then relaxed each glass's atoms and volume at 0 K. The melts were cooled under a load, which was chosen to bring six trial glasses near their measured densities. So fast a quench leaves more disorder than a real glass has, and the composition may really crystallise or unmix.", "cell": "Number 2 of 6. One cell's values scatter about the glass's.", "atoms_in_the_cell": {"Ge": 20, "Sb": 8, "Se": 58, "Si": 16}, "structure": {"method": "A learned potential's quench, last relaxed in r²SCAN+rVV10 by our DFT code.", "cubic_cell_side_angstrom": 14.276, "positions_angstrom": {"Ge": [[11.99, 11.08, 5.17], [11.49, 10.98, 11.54], [10.57, 3.69, 8.11], [5.02, 5.45, 13.01], [7.35, 9.03, 4.46], [4.26, 13.61, 8.69], [2.46, 0.56, 10.11], [4.96, 1.74, 0.1], [3.89, 12.12, 4.33], [6.11, 10.36, 8.94], [10.4, 9.0, 5.18], [8.69, 13.11, 9.52], [11.46, 11.29, 8.03], [2.47, 4.74, 6.69], [13.38, 5.86, 5.91], [6.54, 12.76, 8.16], [1.0, 10.57, 2.62], [3.28, 1.38, 12.52], [11.36, 7.09, 6.59], [6.52, 9.82, 12.44]], "Sb": [[14.19, 2.42, 8.11], [4.33, 0.09, 6.04], [6.56, 4.57, 6.5], [13.58, 3.67, 4.41], [8.0, 3.14, 10.84], [8.3, 4.0, 2.97], [2.68, 9.26, 13.21], [11.93, 2.24, 6.29]], "Se": [[0.36, 5.43, 7.91], [13.33, 11.15, 9.72], [9.18, 0.24, 11.48], [9.31, 8.1, 3.29], [4.84, 10.31, 5.8], [11.55, 8.37, 11.02], [1.37, 1.05, 13.99], [0.19, 14.01, 8.06], [13.08, 3.25, 0.13], [3.77, 12.58, 14.14], [10.25, 12.89, 5.0], [10.79, 13.99, 8.34], [2.27, 8.13, 7.61], [12.33, 11.27, 2.69], [4.76, 8.5, 11.6], [10.26, 5.71, 13.51], [8.18, 1.39, 3.38], [10.85, 9.42, 0.17], [5.76, 7.01, 2.07], [6.22, 5.21, 10.42], [8.91, 4.64, 5.38], [12.76, 8.61, 7.98], [6.23, 3.7, 0.1], [5.42, 3.78, 4.24], [10.14, 6.01, 8.41], [13.21, 6.82, 1.4], [11.63, 3.0, 10.22], [1.11, 8.7, 11.11], [6.49, 11.77, 11.15], [1.05, 11.09, 6.27], [2.49, 6.85, 0.0], [9.6, 10.83, 9.81], [12.44, 0.71, 2.47], [9.67, 2.17, 0.06], [10.97, 4.3, 2.83], [8.53, 9.46, 6.6], [5.72, 7.0, 5.84], [8.02, 7.9, 12.18], [1.72, 12.78, 11.31], [14.11, 7.87, 4.69], [3.69, 3.1, 8.28], [5.89, 1.63, 10.7], [6.8, 10.39, 0.46], [6.93, 14.02, 6.21], [6.18, 12.47, 3.19], [4.04, 1.23, 2.25], [0.19, 10.4, 0.17], [12.82, 0.06, 11.69], [6.78, 14.25, 14.14], [3.17, 3.91, 11.98], [1.21, 13.12, 2.66], [9.54, 12.86, 1.25], [13.76, 5.62, 12.1], [1.37, 2.56, 5.84], [3.65, 11.16, 9.14], [3.43, 9.81, 2.05], [2.71, 6.26, 3.62], [8.44, 2.59, 8.35]], "Si": [[4.67, 3.54, 10.24], [12.5, 5.41, 13.99], [8.55, 0.6, 1.3], [0.35, 8.93, 6.62], [3.04, 10.24, 7.11], [13.05, 8.65, 0.03], [14.14, 13.24, 10.17], [13.57, 7.87, 12.14], [4.93, 6.0, 3.95], [2.57, 14.09, 1.19], [3.51, 7.57, 1.91], [5.76, 12.36, 1.0], [11.07, 13.13, 2.92], [11.41, 2.51, 1.5], [11.12, 0.77, 10.36], [10.16, 7.92, 12.9]]}}, "density": {"method": "The volume that VASP's r²SCAN+rVV10 gave after the learned potential's quench.", "known_error": "It was about 4% under the measured density in 32 chalcogenide glasses and films.", "g_per_cm3": 4.26}, "thermal_conductivity": {"method": "Calculated by the harmonic theory of Allen and Feldman, in r²SCAN+rVV10 without spin, by our plane-wave PAW DFT code. That relaxed the cell's atoms again at its volume, to 0.003 eV/Å, and found its force constants by perturbation theory, at 300 eV and Γ. They were interpolated to 4×4×4 wavevectors, with the long-ranged forces of the Born charges. A mode's diffusivity sums its couplings to the others by the heat flux, and we gave that sum's delta function a Gaussian's standard deviation of 0.43 meV, which is four spacings of the lower half of the modes. The modes have Bose–Einstein statistics, and the structure is frozen at every temperature. Anharmonicity, the long free paths of sound waves, any electrons' heat and a film's interfaces are left out.", "known_error": "It usually reads low, and it failed its check on changes. For about 35 chalcogenide glasses and films at room temperature, it gave a median of about 0.75 of the measured value, and 0.6 to 1.15 for eight in ten. Most bulk selenides read about 0.7, as did Ge₂Sb₂Te₅, the best-measured film, while one laboratory's films and two Te-rich glasses mostly read high. It followed the changes among bulk Ge–Ga–Se glasses, but among like tellurides it did worse than assuming none. Other temperatures are unchecked, and many such glasses soften or crystallise below 600 K.", "at_300_k_w_per_m_k": 0.166, "along_x_y_and_z_at_300_k_w_per_m_k": [0.192, 0.174, 0.133], "by_temperature_w_per_m_k": {"100 K": 0.147, "150 K": 0.157, "200 K": 0.162, "250 K": 0.165, "300 K": 0.166, "400 K": 0.168, "500 K": 0.169, "600 K": 0.169}}, "dielectric_response": {"method": "Perturbation theory in r²SCAN+rVV10 by our DFT code, on one shifted k-point, with the ions' part from the harmonic modes at Γ. One soft mode can dominate that part in a cell.", "known_error": "These weren't checked against measurements, and defect levels in a quenched cell's gap can inflate them. In 99 chalcogenide cells the electronic constant was a median 6% above that of a method in VASP, and the static one 9%. In this cell, the program warned that the k-points may be too few for this response.", "electronic_dielectric_constant": 8.12, "static_dielectric_constant": 16.0, "mean_born_charges_e": {"Ge": 2.0, "Sb": 2.01, "Se": -1.65, "Si": 2.47}}, "run_times": ["r²SCAN+rVV10 relaxation, perturbation theory with a field and Allen–Feldman sums in our DFT code (102 atoms): 946 s on 16 vCPUs (AMD EPYC)."]}